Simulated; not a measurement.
{"formula": "V3Si0.5Sb0.5", "space_group": "Pm-3n", "property": "random alloy", "of": {"alloy": "V3Si1-xSbx", "x": 0.5}, "method": {"name": "r²SCAN on a special quasirandom cell of 64 atoms, at 0 K and without the entropy of mixing", "program": "The DFT code, and icet 4.0 for the arrangement", "known_error": "We have no test on such alloys, and in our tests on eight alloys of two metals, the mixing energy missed the measured or fitted one by 17 meV per atom on average, and by 48 in Cu–Au."}, "notes": ["The distances are means over each shared site's 12 nearest atoms."], "values": {"mixing_energy_meV_per_atom": 11.2, "interaction_parameter_eV_per_shared_site": 0.178, "formation_energy_eV_per_atom": -0.382, "net_spin_moment_μB_per_atom": 0.0, "density_g_per_cm3": 6.85, "volume_Å3_per_atom": 13.81, "volume_above_vegards_law_percent": 0.4, "mean_nearest_neighbour_distances_Å": {"V–Si": 2.63, "V–Sb": 2.73}}, "structure": {"cell": {"a": 4.798}, "sites": [["V", "6c", 0.25, 0, 0.5], [{"Si": 0.5, "Sb": 0.5}, "2a", 0, 0, 0]], "relaxed_in": "r²SCAN", "starting_structure": "one between the relaxed V3Si and V3Sb, both begun in the structure of V3Si, which is a measured one from the Crystallography Open Database"}, "ground_state": {"method": "r²SCAN", "program": "dft", "energy_above_hull_meV_per_atom": 11}, "notes_on_the_results": {"notes": ["The mixing energy takes the end members on the cell's own k-points, and would be 11.0 meV per atom with them on their usual meshes. In our tests on small cells of metals, the k-points left errors of up to 4 meV per atom in the mixing energy.", "The cell's spins were started in the ferromagnetic order that was found for V3Si. No other start was tried, so a lower state may exist, and a real alloy's spins may be disordered. The mixing energy is taken from each end member's own lowest state, which for V3Sb has no moments.", "The cell ended with next to no moment.", "The structure is the supercell's average, in V3Si's symmetry, and the atoms lie up to 0.15 Å from its sites. A learned potential took the relaxation's first steps, and DFT finished it.", "The formation energy is relative to bcc V, rhombohedral Sb and diamond Si.", "Another structure of this formula, one from OQMD in space group Pm-3, lies 14 meV per atom above the crystal."]}, "run_times": {"this_property": ["r²SCAN single point, 11 runs (8 atoms): from 5 s (500 k-points, light settings) to 45 s (500 k-points, spin-polarised, light settings) on 4 vCPUs, summing to 2.8 min.", "r²SCAN single point, 3 runs (16 atoms, spin-polarised, light settings): from 6 s (6×6×6 k-mesh) to 16 s (250 k-points) on 16 vCPUs (AMD EPYC), summing to 32 s.", "r²SCAN relaxation (8 atoms, 500 k-points, spin-polarised, 4 steps): 4 s on 16 vCPUs (AMD EPYC).", "r²SCAN single point with band energies, 2 runs (8 atoms, 864 k-points, bands at 85 k-points, spin-polarised): 16 to 19 s each on 4 vCPUs (AMD EPYC).", "The learned potential PET-OMat, first guess at the structure, which DFT may not use (8 atoms): 10 s on 4 vCPUs (AMD EPYC).", "r²SCAN single point, 10 runs (8 atoms): from 4 s (432 k-points, light settings) to 25 s (500 k-points, spin-polarised, light settings) on 4 vCPUs (AMD EPYC), summing to 1.9 min.", "r²SCAN single point, 4 runs: from 10 s (16 atoms, 6×6×6 k-mesh, spin-polarised, light settings) to 3.0 min (64 atoms, 5×5×5 k-mesh) on 16 vCPUs (AMD EPYC), summing to 3.6 min.", "r²SCAN relaxation, 2 runs (8 atoms): 7 s (256 k-points, 4 steps) and 7 s (500 k-points, 2 steps) on 4 vCPUs (AMD EPYC).", "r²SCAN relaxation, 2 runs (64 atoms, 4×4×4 k-mesh, spin-polarised, 4 steps): 12 min each on 16 vCPUs (AMD EPYC).", "r²SCAN single point with band energies (8 atoms, 500 k-points, bands at 85 k-points): 10 s on 4 vCPUs (AMD EPYC).", "The learned potential PET-OMat, relaxations of the shaken end members, with the choice of their supercell (64 atoms): 19 s on 4 vCPUs (AMD EPYC).", "icet and the learned potential PET-OMat, search for a special quasirandom structure, and its relaxation to start DFT from (64 atoms): 25 s on 4 vCPUs (AMD EPYC).", "Together these used 7.8 vCPU-hours.", "Its runs, timed or not, include those on its pure end members."]}}